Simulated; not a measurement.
{"formula": "YAlO3", "space_group": "Pnma", "property": "point defect", "of": {"defect": "interstitial Y"}, "method": {"name": "r²SCAN supercell at one k-point, searched from several starting structures in PBEsol, corrected for its size, and set against HSE06's band edges, with the energies of the states that are stable or nearly so from a larger supercell of 200 atoms", "program": "VASP 6.6.1, with our DFT code for the band edges and the permittivity, and pydefect 0.10.1 for the correction", "known_error": "This sort of defect wasn't checked systematically, but donors' levels deeper than 0.1 eV were 0.4 eV from measured ones on average, and anion vacancies' 0.6 eV; formation energies were 0.5 eV off for Schottky and Frenkel pairs, nearly all in halides, and a like calculation of neutral oxygen vacancies was 0.8 eV off; those tests had no larger supercell."}, "notes": ["Charges from +3 to −3 were calculated, in a supercell of 80 atoms whose images lie 10.4 Å apart. There, at one mean-value k-point, away from Γ, VASP relaxed 44 defect structures with PBEsol, and then, with r²SCAN, the best at each charge that the defect held. A relaxation stops, often at its first step in the second functional, once it is predicted to gain under 4 meV more in the first or 8 meV in the second, and that gain is counted. One that runs out of steps may have up to 50 meV left. The size correction (after Kumagai and Oba) uses a static permittivity of 16.2 to 17.6 by axis.", "The remaining notes are on the crystal's structure and ground state.", "The gap in r²SCAN is typically 20 to 30% too narrow, by our tests."], "values": {"host_band_gap_eV": 7.36, "stable_charges": [3, 2, 1, 0, -1, -2, -3], "transition_levels": [{"charges": "+3/+2", "above_valence_band_eV": 4.2, "below_conduction_band_eV": 3.16}, {"charges": "+2/+1", "above_valence_band_eV": 5.21, "below_conduction_band_eV": 2.15}, {"charges": "+1/0", "above_valence_band_eV": 6.41, "below_conduction_band_eV": 0.95}, {"charges": "0/-1", "above_valence_band_eV": 6.55, "below_conduction_band_eV": 0.81}, {"charges": "-1/-2", "above_valence_band_eV": 6.82, "below_conduction_band_eV": 0.54}, {"charges": "-2/-3", "above_valence_band_eV": 7.18, "below_conduction_band_eV": 0.18}], "formation_energy_with_fermi_level_at_valence_band_top_eV": {"+3": -2.67, "+2": 1.53, "+1": 6.74, "0": 13.15, "-1": 19.7, "-2": 26.51, "-3": 33.7}, "formation_energy_with_fermi_level_in_mid_gap_eV": 8.37, "growth_for_these_energies": {"favours_the_defect": "most", "chemical_potentials_from_elements_at_0_K_eV": {"Y": -1.36}, "in_equilibrium_with": ["solid Y₂O₃ from the Materials Project", "solid YAl₂ from the Materials Project"]}, "opposite_growth": {"chemical_potentials_from_elements_at_0_K_eV": {"Y": -8.05}, "in_equilibrium_with": ["O₂ gas at 1000 K and 1 bar", "solid Y₃Al₅O₁₂ from the Materials Project"], "adds_to_formation_energy_eV": 6.69}, "unpaired_electrons": {"+3": 0, "+2": 1, "+1": 0, "0": 1, "-1": 0, "-2": 1, "-3": null}, "capture_of_a_carrier": {"charge_before": 2, "captures": "hole", "zero_phonon_line_eV": 4.2, "relaxation_energy_eV": 0.74, "mean_phonon_energy_meV": 68, "huang_rhys_factor": 10.9, "classical_barrier_to_nonradiative_capture_eV": 4.08, "emission_peak_if_radiative_eV": 3.47, "emission_width_at_300_K_eV": 0.57}}, "structure": {"cell": {"a": 5.326, "b": 7.378, "c": 5.18}, "sites": [["Y", "4c", 0.0528, 0.25, 0.4879], ["Al", "4a", 0, 0, 0], ["O", "4c", 0.4783, 0.25, 0.584], ["O", "8d", 0.2066, 0.5443, 0.7063]], "relaxed_in": "r²SCAN", "starting_structure": "a calculated one from the Materials Project"}, "ground_state": {"method": "r²SCAN", "program": "our DFT code", "energy_above_hull_meV_per_atom": 0, "magnetic_order": "none"}, "notes_on_the_results": {"notes": ["Aligned by the mean electrostatic potential, HSE06's valence-band top lies 0.82 eV below r²SCAN's, and its conduction-band bottom 0.28 eV above r²SCAN's, whose gap is 6.27 eV with the supercell's settings. Unless it is said below, a deep level stays put while those edges move, so its depth changes by that edge's shift.", "With r²SCAN, VASP also relaxed the states that are stable or nearly so in a larger supercell, of 200 atoms whose images lie 13.8 Å apart, and corrected them likewise. That changed their energies by −0.09 eV at +3, −0.05 eV at +2, −0.07 eV at +1, +0.16 eV at 0, +0.01 eV at −1, −0.05 eV at −2 and +0.03 eV at −3. The results include those changes, while the structures, the relaxation that follows a capture and any other state's energy are the first cell's. Counting from the valence-band top, the first cell alone gave (+3/+2) at 4.16 eV; (+2/+1) at 5.23 eV; (+1/0) at 6.18 eV; (0/−1) at 6.70 eV; (−1/−2) at 6.87 eV; (−2/−3) at 7.11 eV. A still larger cell might move (+1/0) and (0/−1) by up to as much again, either way.", "At a charge of +3, it has 6 O at 2.04 to 2.28 Å and 1 Y at 2.41 Å, and one Y atom has moved 1.0 Å away from it. At a charge of +2, with one unpaired electron and 73% of the atoms' spin on two Y, it has 6 O at 2.08 to 2.35 Å and 1 Y at 2.45 Å, and one Y atom has moved 1.0 Å away from it. At a charge of +1, it has 6 O at 2.09 to 2.38 Å and 1 Y at 2.46 Å, and one Y atom has moved 1.0 Å away from it. At a charge of 0, with one unpaired electron and 74% of the atoms' spin on three Y, it has 6 O at 2.09 to 2.42 Å and 1 Y at 2.52 Å, and one Y atom has moved 1.1 Å away from it. At a charge of −1, it has 5 O at 2.13 to 2.46 Å and 1 Y at 2.36 Å, and one Y atom has moved 1.1 Å away from it.", "From its element at 0 K, whatever else that would form, it costs 1.36 eV less.", "At a charge of +2 the defect can capture a hole from the valence-band top, which frees 4.20 eV. The atoms then move, by 2.0 amu^½ Å in mass-weighted distance, and give 0.74 eV to phonons, so the emission peaks at 3.47 eV. Of that relaxation, 0.35 eV is the correction for the cell's size, mostly for the ions' polarisation beyond it. The motion and its forces are only those within the cell. By the forces that set off that motion, the phonons' mean energy is 68 meV, and so the Huang–Rhys factor is 11. That makes the band 0.53 eV wide at half its height in the cold, and 0.57 eV at 300 K. The two states' parabolas cross 4.1 eV up, which is the classical barrier to capture without light. Any error in HSE06's gap passes into these energies. Stiff modes rule the phonons' mean energy, so the Huang–Rhys factor is a lower bound. The hole is taken from its band's edge, though by this method it first traps itself in this crystal, by 0.49 eV, which would lower the zero-phonon line by as much. In our tests in GaN, this method's emission peaks were 0.15 to 0.9 eV too low.", "The spin isn't settled, since in the first supercell, with no unpaired electrons the charge of −3 lies only about 0.04 eV higher than with two. That near the conduction-band bottom, and at so high a charge, (−2/−3) may not lie in the gap at all, given the error of the correction for the cell's size.", "O₂ is taken as no richer than at 1000 K and 1 bar, and all else is at 0 K. With the Fermi level less than 0.89 eV above the valence-band top its energy is below zero, so it would form until it had pushed the Fermi level back.", "The size correction reaches 1.7 eV in the first supercell, so the energy at a charge of +3 is less sure. The level (−2/−3) lies inside r²SCAN's own conduction band, and would leave the gap if it moved with that edge to HSE06's. By this method, the last electron at a charge of −2 and −3 is bound hardly more deeply, if at all, than one that traps itself in the perfect crystal, which gains 0.43 eV with its self-interaction avoided. So it may belong or pass to the host, and those charges may not be stable. The charge 0 is stable by only 0.07 eV, which is within this method's error, so it may not be stable at all. Its structure at a charge of −2 and −3 isn't described here, and may differ by bonds that are broken or made. Each charge's spin was chosen at a k-point that splits degenerate levels, and in PBEsol unless another came close there, so a higher one may be the true one. Only its likeliest places were calculated, so a lower one may have been missed. Only the nearest neighbours are listed, so longer bonds may be left out. Where Y has a partly filled d shell, its levels are less sure, since r²SCAN misplaces such a shell. HSE06 often makes so wide a gap too narrow, by a few tenths of an eV or, in the widest, by over 2 eV, so levels may lie further from one edge or both than is given, and one just inside the true gap may be missed. The edges' error also passes into the formation energies of charged states, and of those with a shallow or localised carrier."]}, "run_times": {"this_property": ["Our DFT code, r²SCAN single point (20 atoms, 54 k-points): 7 s on 4 vCPUs (Intel Xeon 6975P-C).", "Our DFT code, HSE06 single point with band energies (20 atoms, 24 k-points, bands at 6 k-points): 25 s on 16 vCPUs (Intel Xeon 6975P-C).", "Our DFT code, r²SCAN single point with band energies (20 atoms, 96 k-points, bands at 4 k-points): 18 s on 4 vCPUs (Intel Xeon Platinum 8488C).", "Our DFT code, r²SCAN DFPT Γ-point phonons, permittivity and Born charges with their ground state (20 atoms, 54 k-points, further k-points of its own for the field's response): 4 s on one H100 GPU.", "pydefect, finite-size charge corrections, 56 runs: 1 to 3 s each on 4 vCPUs, summing to 2.0 min.", "Its runs, timed or not, include those on the perfect crystal, and any on an element, but not those behind its hull of competing phases."]}}